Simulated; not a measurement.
{"formula": "La6Si2ON", "space_group": "Fm-3m", "property": "plasma frequency and Fermi velocity", "method": {"name": "r²SCAN", "program": "The DFT code and BoltzTraP2 26.3.1", "known_error": "In our tests on 28 metals, its plasma frequencies missed the measured ones by 13% in the median and were mostly too high, most of all in the magnets Fe and FeSn, at 1.7 and 2.6 times the measured."}, "notes": ["BoltzTraP2 interpolated the bands from 220 irreducible k-points. The sums over the Fermi surface are at 300 K, without spin–orbit coupling. The plasma frequency is Drude's, unscreened. All electrons are taken to have one mean free path λ, which isn't calculated. Correlations that make electrons heavier are left out."], "values": {"plasma_frequency_eV": 4.48, "rms_fermi_velocity_1e5_m_per_s": 5.24, "resistivity_times_mean_free_path_1e-16_ohm_m2": 13.2}, "structure": {"cell": {"a": 9.969}, "sites": [["La", "24e", 0.2516, 0, 0], ["Si", "8c", 0.25, 0.25, 0.25], ["O", "4a", 0, 0, 0], ["N", "4b", 0.5, 0.5, 0.5]], "relaxed_in": "r²SCAN", "starting_structure": "a calculated one from the Alexandria database"}, "ground_state": {"method": "r²SCAN", "program": "dft", "energy_above_hull_meV_per_atom": 85, "magnetic_order": "none"}, "notes_on_the_results": {"notes": ["On their own k-mesh, these sums have 0.69 states per eV and atom at the Fermi level."]}, "run_times": {"this_property": ["r²SCAN single point with band energies, 2 runs (10 atoms, 6×6×6 k-mesh): 14 s (bands at 20 k-points) and 20 s (bands at 45 k-points) on 4 vCPUs (Intel Xeon).", "r²SCAN single point with band energies, 5 runs (10 atoms, 6×6×6 k-mesh): from 9 s (bands at 84 k-points) to 14 s (bands at 220 k-points) on 16 vCPUs, summing to 61 s.", "BoltzTraP2, band interpolation and Boltzmann transport, 4 runs (10 atoms, 8 bands): from 4 s (20 irreducible k-points) to 6 s (220 irreducible k-points) on 4 vCPUs (Intel Xeon), summing to 20 s.", "Together these used 20 vCPU-minutes."]}}